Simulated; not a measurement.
{"formula": "AuScTe2", "space_group": "P-42_1m", "property": "infrared spectrum", "method": {"name": "r²SCAN+rVV10, from the harmonic vibrations at Γ and the Born charges, with the response to a field in r²SCAN", "program": "dft", "known_error": "In our tests of r²SCAN on 200 measured infrared and Raman lines of 41 crystals, half of the frequencies were within 1.6% and nine in ten within 7%, soft ones worst, but no intensity was compared with a measurement."}, "notes": ["By symmetry, the optical modes are 3A1 + 2B1, seen in Raman spectra alone; 3B2 + 6E, seen in both Raman and infrared spectra; and A2, seen in neither.", "Only a few kinds of bond are examined in naming a mode's motion, so it may also stretch others.", "The lines are at their harmonic, transverse frequencies. Stability away from Γ wasn't calculated. Intensities are areas, averaged over directions and for a mole of the formula as it's written. A relative one has the largest as 100, and is null where symmetry forbids the line. Brackets give the direction of the field that is absorbed. Only the main shares of the kinetic energy are given.", "The remaining notes are on the crystal's structure and ground state.", "The ground state's two gaps alone don't show whether spin–orbit coupling has inverted the bands.", "Without spin–orbit coupling, a narrow gap in r²SCAN+rVV10 of a compound of Sb, Te, Hg or Tl can be too wide as well as too narrow.", "With spin–orbit coupling a gap in r²SCAN+rVV10 is usually too narrow, unless the bands are inverted, so it needn't be nearer the real one than the gap without."], "caution": "Some of these results are doubtful; see the notes after them.", "values": {"infrared_active_lines": 9, "strongest_line_cm-1": 162, "its_intensity_km_per_mol": 465, "total_intensity_km_per_mol": 1333, "highest_polar_longitudinal_frequency_cm-1": 233, "lines": [{"frequency_cm-1": 31, "symmetry": "E (⊥ c)", "relative_intensity": 1, "raman_active": true, "kinetic_energy": "Au 43%, Te 40%, Sc 17%"}, {"frequency_cm-1": 43, "symmetry": "B1", "relative_intensity": null, "raman_active": true, "kinetic_energy": "Au 85%, Te 15%"}, {"frequency_cm-1": 49, "symmetry": "E (⊥ c)", "relative_intensity": 0, "raman_active": true, "kinetic_energy": "Au 79%, Te 20%"}, {"frequency_cm-1": 90, "symmetry": "B2 (∥ c)", "relative_intensity": 0, "raman_active": true, "kinetic_energy": "Au 59%, Te 35%", "motion": "stretches Au–Te"}, {"frequency_cm-1": 90, "symmetry": "A1", "relative_intensity": null, "raman_active": true, "kinetic_energy": "Te 75%, Sc 25%"}, {"frequency_cm-1": 108, "symmetry": "B1", "relative_intensity": null, "raman_active": true, "kinetic_energy": "Te 85%, Au 15%", "motion": "stretches Au–Te"}, {"frequency_cm-1": 117, "symmetry": "E (⊥ c)", "relative_intensity": 14, "raman_active": true, "kinetic_energy": "Te 68%, Au 18%", "motion": "stretches Au–Te"}, {"frequency_cm-1": 132, "symmetry": "E (⊥ c)", "relative_intensity": 9, "raman_active": true, "kinetic_energy": "Te 77%, Au 20%", "motion": "stretches Au–Te"}, {"frequency_cm-1": 138, "symmetry": "A2", "relative_intensity": null, "raman_active": false, "kinetic_energy": "Te 100%", "motion": "stretches Au–Te"}, {"frequency_cm-1": 140, "symmetry": "A1", "relative_intensity": null, "raman_active": true, "kinetic_energy": "Te 99%"}, {"frequency_cm-1": 148, "symmetry": "B2 (∥ c)", "relative_intensity": 4, "raman_active": true, "kinetic_energy": "Te 93%"}, {"frequency_cm-1": 162, "symmetry": "E (⊥ c)", "relative_intensity": 100, "raman_active": true, "kinetic_energy": "Sc 71%, Te 28%", "motion": "stretches Sc–Te"}, {"frequency_cm-1": 181, "symmetry": "A1", "relative_intensity": null, "raman_active": true, "kinetic_energy": "Sc 74%, Te 26%", "motion": "stretches Sc–Te"}, {"frequency_cm-1": 198, "symmetry": "B2 (∥ c)", "relative_intensity": 89, "raman_active": true, "kinetic_energy": "Sc 79%, Te 20%", "motion": "stretches Sc–Te"}, {"frequency_cm-1": 216, "symmetry": "E (⊥ c)", "relative_intensity": 69, "raman_active": true, "kinetic_energy": "Sc 84%, Te 16%", "motion": "stretches Sc–Te"}]}, "structure": {"cell": {"a": 6.575, "c": 4.742}, "sites": [["Au", "2a", 0, 0, 0], ["Sc", "2c", 0, 0.5, 0.1677], ["Te", "4e", 0.1998, 0.6998, 0.6944]], "relaxed_in": "r²SCAN+rVV10", "starting_structure": "a calculated one from the Alexandria database"}, "ground_state": {"method": "r²SCAN+rVV10", "program": "dft", "energy_above_hull_meV_per_atom": 61, "magnetic_order": "none"}, "notes_on_the_results": {"notes": ["The second strongest line, at 198 cm⁻¹, is 89% as strong as the strongest, so a small error could make them change places.", "The Born charges, as means over directions and each element's atoms, are 0.77 for Au, 3.99 for Sc and −2.38 for Te. A line's dipole needn't follow from the mean Born charges, since their principal values run from −3.34 to −1.47 for Te.", "Spin–orbit coupling may invert the bands, and these values, which leave it out, could then be far off."]}, "run_times": {"this_property": ["r²SCAN+rVV10 finite-difference Γ-point phonons with their ground state (8 atoms, 180 k-points): 85 s on 16 vCPUs (Intel Xeon).", "r²SCAN DFPT permittivity and Born charges with their ground state (8 atoms, 180 k-points, further k-points of its own for the field's response): 48 s on 16 vCPUs (AMD EPYC).", "Together these used 35 vCPU-minutes."]}}